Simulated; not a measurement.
{"material": "amorphous C₆₆H₃₄ at 2.547 g/cm³", "family": "covalent amorphous films", "design": {"base": "C", "second": "H", "second_percent": 34, "third": null, "third_percent": 0, "fourth": null, "fourth_percent": 0, "packing": 95}, "nominal_atomic_percent": {"C": 66.0, "H": 34.0}, "method": "One cell of this glass, which learned potentials quenched from the melt and DFT then relaxed. One cell's values scatter about the glass's. Springs hindered gas molecules from forming while it was hot, and where there is Si they also hinder any O from bonding to C or H. The density is an input. So fast a quench leaves far more dangling bonds than a real film has, and the composition may really crystallise or unmix. VASP then calculated the cells in r²SCAN+rVV10 at one k-point, without spin. A cell counts as relaxed if no force is over 0.15 eV/Å. A learned potential proposes how the ions follow a strain or a field, and directions in which it slides are pinned. That can leave one cell's modulus a fifth too high. The moduli are Voigt's averages, an upper bound. Neighbours are counted within 0.4 Å of the sum of their covalent radii but not across four-membered rings, and their means are over the atoms other than hydrogen. The mean bond length averages each kind of bond's median, and leaves out bonds to hydrogen. The formation energy is from the elements' crystals and molecules, whose runs had their own cutoff and k-meshes, with no correction. The electrons' responses are plain r²SCAN's. The spectrum is of independent electrons on a finer mesh, with the empty bands raised by HSE06's shift. The index is at 633 nm, from ε∞ in a finite field, with that spectrum's dispersion. A defect's absorption can pull a cell's index below √ε∞.", "check_against_measurements": {"summary": "Against measurements on deposited films, at their measured densities, this method's mean error, and its root-mean-square error in a change, were: Young's modulus 15% high and 31% (9 cases, and 4 with no value); index 31% high and 76% (10 cases, and 7 with no value); dielectric constant κ 4% low and 23% (13 cases, and 1 with no value). Over amorphous materials of all sorts, they were 1% high and 2% for 50 bond lengths, and 1% high and 13% for 53 coordination numbers. The index did no better than predicting no change. No formation energy or thermal conductivity was compared.", "properties": {"Young's modulus": {"bar": "missed, with an error in a change of 31%, against a bar of 22% and 143% for predicting no change", "least_change_taken_as_resolved": "37%"}, "dielectric constant κ": {"bar": "missed, with an error in a change of 23%, against a bar of 15% and 40% for predicting no change", "least_change_taken_as_resolved": "27%"}, "mean bond length": {"bar": "missed, with an error in a change of 2.7% among films, against a bar of 2% and 22% for predicting no change", "least_change_taken_as_resolved": "4%"}, "mean coordination number": {"bar": "missed, with an error in a change of 13% (15% among films), against a bar of 10% and 69% for predicting no change", "least_change_taken_as_resolved": "17%"}}, "failed": {"refractive index": "an error in a change of 76%, against a bar of 3.5% and 18% for predicting no change"}}, "atoms_in_the_cell": {"C": 86, "H": 44}, "density_g_per_cm3": 2.547, "youngs_modulus_gpa": 437.731, "mean_coordination": 3.791, "mean_bond_length_angstrom": 1.51, "formation_energy_ev_per_atom": 0.292, "pressure_gpa": 18.218, "bulk_modulus_gpa": 261.417, "shear_modulus_gpa": 179.262, "hse06_gap_between_levels_at_gamma_ev": 0.315, "failures": ["It gave no response to a field. Its gap in r²SCAN is under 0.25 eV, which is too narrow for a finite field."], "structure_from_the_learned_potential": {"cubic_cell_side_angstrom": 8.889, "positions_angstrom": {"C": [[1.359, 7.596, 3.57], [1.886, 6.334, 2.742], [6.608, 1.814, 4.995], [2.575, 5.364, 7.202], [4.913, 0.718, 0.213], [8.497, 1.226, 3.578], [2.294, 3.975, 3.856], [2.246, 2.063, 2.192], [2.414, 0.383, 4.998], [4.383, 8.654, 8.04], [0.864, 7.57, 7.066], [2.002, 2.463, 3.63], [2.618, 7.942, 4.331], [6.613, 7.925, 7.181], [7.419, 7.35, 6.245], [0.518, 6.452, 7.96], [8.658, 3.561, 4.53], [4.934, 0.09, 1.54], [8.705, 2.908, 8.055], [0.856, 4.191, 1.715], [3.003, 6.696, 6.624], [8.816, 7.96, 5.989], [8.737, 0.53, 2.214], [3.733, 1.68, 0.412], [2.115, 1.655, 7.057], [3.465, 4.149, 7.311], [2.327, 0.544, 1.844], [2.53, 0.719, 0.337], [7.101, 0.347, 7.759], [1.641, 7.157, 1.419], [2.973, 1.562, 4.292], [3.723, 4.354, 4.15], [1.482, 1.268, 8.378], [1.057, 2.728, 1.474], [3.799, 5.834, 4.372], [3.209, 2.726, 6.7], [5.444, 4.982, 2.309], [2.778, 6.626, 5.162], [4.061, 6.422, 0.763], [1.193, 8.527, 2.28], [0.013, 4.938, 3.819], [3.645, 8.608, 2.053], [2.258, 7.969, 7.187], [3.459, 6.371, 3.015], [0.624, 2.236, 0.149], [4.179, 0.442, 6.718], [6.58, 5.766, 3.052], [4.831, 2.502, 2.798], [0.465, 6.96, 0.502], [6.583, 3.503, 7.274], [0.563, 2.293, 4.146], [6.123, 1.272, 8.415], [2.98, 8.308, 8.545], [7.424, 5.985, 5.534], [4.288, 5.837, 1.96], [3.658, 2.521, 1.699], [8.288, 4.482, 1.682], [6.34, 5.57, 4.518], [6.338, 5.778, 0.232], [3.698, 7.847, 3.29], [8.802, 5.934, 4.907], [1.4, 5.286, 7.782], [7.588, 3.541, 8.339], [4.334, 1.788, 4.078], [5.18, 1.85, 5.171], [7.317, 2.396, 1.474], [5.994, 4.524, 0.975], [1.343, 4.877, 3.023], [5.002, 3.938, 3.351], [5.182, 6.549, 8.752], [7.262, 3.753, 0.885], [7.145, 1.909, 3.644], [5.601, 2.399, 7.588], [5.365, 7.56, 7.888], [6.069, 4.083, 4.471], [2.708, 0.36, 6.457], [7.22, 3.147, 4.424], [6.287, 1.86, 2.453], [0.167, 7.354, 4.51], [4.593, 1.912, 6.541], [5.109, 6.205, 5.006], [6.125, 0.307, 2.361], [2.996, 7.4, 0.792], [7.466, 8.601, 1.922], [7.891, 5.162, 2.763], [8.682, 1.809, 1.405]], "H": [[0.575, 5.636, 5.714], [6.755, 1.78, 0.324], [4.714, 8.752, 5.971], [0.051, 3.774, 5.564], [8.873, 2.647, 7.029], [7.626, 7.656, 2.402], [8.625, 6.401, 1.059], [1.045, 4.333, 8.119], [8.4, 6.137, 7.74], [8.152, 7.661, 3.997], [4.994, 2.913, 8.305], [6.025, 4.423, 7.174], [3.625, 4.082, 8.386], [2.887, 2.914, 5.689], [6.475, 6.8, 2.762], [0.713, 1.926, 5.15], [7.883, 0.095, 8.465], [1.392, 4.699, 0.913], [1.896, 4.123, 4.867], [3.909, 3.888, 5.093], [0.819, 0.44, 8.084], [7.188, 1.238, 5.684], [1.287, 1.913, 6.424], [5.045, 5.856, 6.033], [7.662, 0.933, 7.049], [7.139, 3.353, 6.376], [4.045, 6.86, 6.838], [8.797, 0.158, 5.933], [5.194, 4.013, 0.463], [8.432, 0.445, 4.305], [1.859, 6.102, 5.04], [3.555, 3.57, 1.414], [4.426, 4.428, 6.904], [7.382, 5.237, 6.316], [0.057, 7.945, 0.375], [6.929, 6.415, 0.879], [4.666, 7.967, 3.735], [5.263, 7.273, 5.104], [7.365, 8.357, 0.884], [3.586, 2.355, 8.499], [5.544, 3.854, 5.383], [6.973, 5.597, 8.272], [5.945, 0.008, 3.39], [1.353, 0.515, 4.938]]}}, "structure_relaxed_by_dft": {"cubic_cell_side_angstrom": 8.889, "positions_angstrom": {"C": [[1.363, 7.603, 3.581], [1.883, 6.341, 2.755], [6.607, 1.783, 4.999], [2.581, 5.367, 7.214], [4.92, 0.699, 0.195], [8.506, 1.213, 3.577], [2.284, 3.976, 3.87], [2.255, 2.089, 2.179], [2.407, 0.39, 4.995], [4.37, 8.651, 8.039], [0.838, 7.578, 7.07], [2.003, 2.473, 3.621], [2.618, 7.944, 4.336], [6.603, 7.93, 7.171], [7.407, 7.352, 6.239], [0.508, 6.434, 7.959], [8.66, 3.556, 4.544], [4.971, 0.039, 1.522], [8.691, 2.919, 8.052], [0.857, 4.214, 1.718], [2.998, 6.703, 6.635], [8.793, 7.966, 5.972], [8.743, 0.535, 2.206], [3.749, 1.676, 0.411], [2.107, 1.661, 7.048], [3.464, 4.144, 7.326], [2.329, 0.571, 1.842], [2.529, 0.734, 0.331], [7.108, 0.342, 7.739], [1.635, 7.18, 1.437], [2.968, 1.561, 4.284], [3.721, 4.346, 4.152], [1.479, 1.281, 8.367], [1.072, 2.749, 1.465], [3.788, 5.824, 4.382], [3.214, 2.722, 6.692], [5.444, 4.984, 2.314], [2.774, 6.621, 5.174], [4.08, 6.45, 0.789], [1.199, 8.532, 2.276], [0.017, 4.936, 3.832], [3.616, 8.574, 2.017], [2.251, 7.958, 7.184], [3.457, 6.368, 3.029], [0.617, 2.251, 0.14], [4.168, 0.438, 6.722], [6.567, 5.767, 3.059], [4.843, 2.503, 2.795], [0.477, 6.96, 0.5], [6.574, 3.519, 7.266], [0.568, 2.288, 4.139], [6.142, 1.272, 8.413], [2.982, 8.318, 8.551], [7.416, 5.98, 5.54], [4.277, 5.83, 1.967], [3.674, 2.533, 1.692], [8.278, 4.491, 1.694], [6.331, 5.561, 4.525], [6.348, 5.787, 0.236], [3.695, 7.844, 3.285], [8.803, 5.926, 4.923], [1.395, 5.281, 7.775], [7.581, 3.567, 8.326], [4.339, 1.774, 4.066], [5.172, 1.807, 5.156], [7.334, 2.438, 1.528], [5.993, 4.538, 0.977], [1.338, 4.885, 3.033], [5.004, 3.931, 3.349], [5.197, 6.575, 8.775], [7.262, 3.773, 0.876], [7.15, 1.892, 3.659], [5.603, 2.399, 7.58], [5.357, 7.56, 7.88], [6.061, 4.069, 4.483], [2.694, 0.358, 6.459], [7.226, 3.13, 4.441], [6.304, 1.886, 2.45], [0.16, 7.352, 4.515], [4.587, 1.9, 6.541], [5.098, 6.191, 5.016], [6.134, 0.282, 2.342], [3.025, 7.461, 0.846], [7.478, 8.61, 1.892], [7.886, 5.16, 2.778], [8.696, 1.828, 1.409]], "H": [[0.569, 5.627, 5.735], [6.756, 1.744, 0.296], [4.697, 8.739, 5.973], [0.058, 3.76, 5.583], [8.859, 2.651, 7.024], [7.649, 7.644, 2.328], [8.627, 6.418, 1.064], [1.068, 4.323, 8.124], [8.383, 6.109, 7.764], [8.142, 7.637, 3.981], [5.015, 2.915, 8.306], [6.005, 4.438, 7.18], [3.589, 4.054, 8.406], [2.907, 2.902, 5.675], [6.486, 6.811, 2.782], [0.727, 1.914, 5.139], [7.908, 0.075, 8.425], [1.362, 4.739, 0.906], [1.898, 4.122, 4.887], [3.912, 3.856, 5.082], [0.823, 0.441, 8.071], [7.182, 1.193, 5.685], [1.271, 1.935, 6.426], [5.038, 5.855, 6.048], [7.669, 0.936, 7.031], [7.122, 3.36, 6.361], [4.039, 6.864, 6.848], [8.742, 0.171, 5.933], [5.196, 4.027, 0.456], [8.463, 0.427, 4.299], [1.85, 6.107, 5.062], [3.587, 3.586, 1.402], [4.437, 4.429, 6.955], [7.368, 5.241, 6.33], [0.074, 7.947, 0.352], [6.971, 6.406, 0.871], [4.662, 8.0, 3.727], [5.241, 7.264, 5.102], [7.377, 8.413, 0.845], [3.611, 2.345, 8.494], [5.546, 3.845, 5.402], [6.948, 5.583, 8.254], [5.967, 8.878, 3.379], [1.342, 0.502, 4.944]]}}, "run_times": ["melt and quenches on learned NEPs in LAMMPS, and an anneal on PET-MAD-S 1.6, 6 runs (129 to 130 atoms): 7,716 to 8,298 s each on 4 vCPUs (AMD EPYC).", "r²SCAN+rVV10 relaxation in VASP, 6 runs (129 to 130 atoms): 382 to 1,100 s each on 16 vCPUs (AMD EPYC).", "a step, with no result, 4 runs: 64 to 3,761 s each on 16 vCPUs (AMD EPYC).", "r²SCAN+rVV10 elastic constants in VASP, 6 runs (129 to 130 atoms): 673 to 1,061 s each on 16 vCPUs (AMD EPYC).", "HSE06 levels in VASP, 4 runs (129 to 130 atoms): 75 to 560 s each on 16 vCPUs (AMD EPYC).", "r²SCAN optical spectrum in VASP, 4 runs (129 to 130 atoms): 302 to 661 s each on 16 vCPUs (AMD EPYC, Intel Xeon)."]}